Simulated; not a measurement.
{"formula": "Ba2Lu2O5", "space_group": "P4/mmm", "property": "effective masses", "method": {"name": "r²SCAN without spin–orbit coupling or phonons, as the bare bands' conductivity masses, averaged over each edge's carriers at 300 K", "program": "The DFT code and BoltzTraP2 26.3.1", "known_error": "In our tests against HSE06 with spin–orbit coupling, r²SCAN's mean masses were 8% off for the electrons of 12 semiconductors and 13% off for the holes of nine, which were mostly too light."}, "notes": ["A carrier's mass is the harmonic mean over directions.", "The distance to the next band is the least at one k-point, among the states within 0.1 eV of the edge.", "r²SCAN puts lutetium's filled 4f level too high, so it may form the valence top here or mix into it, where a real crystal's doesn't.", "Values are capped at 50 mₑ. A heavier mass is only rough, and the interpolation's noise can make it far too light.", "The remaining notes are on the crystal's structure and ground state.", "The gap in r²SCAN is typically 20 to 30% too narrow, by our tests."], "caution": "Some of these results are doubtful; see the notes after them.", "values": {"electron_mass_mₑ": 0.71, "electron_masses_by_direction_mₑ": {"in the ab plane": 0.76, "along c": 0.64}, "electron_density_of_states_mass_mₑ": 0.7, "effective_density_of_conduction_states_at_300_K_per_cm3": 1.5e+19, "conduction_bottom_at": "M", "distance_to_the_next_conduction_band_eV": 2.85, "hole_mass_mₑ": 1.8, "hole_masses_by_direction_mₑ": {"in the ab plane": 1.2, "along c": "over 50"}, "hole_density_of_states_mass_mₑ": 6.8, "effective_density_of_valence_states_at_300_K_per_cm3": 4.4e+20, "valence_top_at": "Z", "distance_to_the_next_valence_band_eV": 0.0}, "structure": {"cell": {"a": 4.307, "c": 8.331}, "sites": [["Ba", "1a", 0, 0, 0], ["Ba", "1b", 0, 0, 0.5], ["Lu", "2h", 0.5, 0.5, 0.2465], ["O", "1c", 0.5, 0.5, 0], ["O", "4i", 0, 0.5, 0.2869]], "relaxed_in": "r²SCAN", "starting_structure": "a calculated one from the Open Quantum Materials Database"}, "ground_state": {"method": "r²SCAN", "program": "dft", "energy_above_hull_meV_per_atom": 68, "magnetic_order": "none"}, "notes_on_the_results": {"notes": ["Holes, whose edge lies at Z: 1.21 mₑ in the ab plane and 74 along c, with a harmonic mean of 1.80. Their density-of-states mass, with all bands and valleys, is 6.79 mₑ. Two bands meet at the edge.", "HSE06 puts the valence top at M, so the holes' masses may differ from these.", "The remaining notes are on the crystal's structure and ground state.", "Another structure of this formula, one built by analogy in space group Pbam, lies 38 meV per atom below the crystal."]}, "run_times": {"this_property": ["r²SCAN single point with band energies, 2 runs (9 atoms, 64 k-points): 8 s (bands at 1 k-point) and 12 s (bands at 50 k-points) on 4 vCPUs (AMD EPYC).", "r²SCAN single point with band energies, 5 runs (9 atoms, 64 k-points): from 8 s (bands at 253 k-points) to 12 s (bands at 247 k-points) on 16 vCPUs (AMD EPYC), summing to 49 s.", "BoltzTraP2, band interpolation and Boltzmann transport (9 atoms, 5 bands, 724 irreducible k-points): 21 s on 4 vCPUs (Intel Xeon).", "Together these used 16 vCPU-minutes."]}}